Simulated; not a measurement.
{"material": "amorphous SiO₂/largely crystalline HfO₂ with an oxide layer of 75% Sr and 25% Ga", "family": "dipole layers between amorphous silica and largely crystalline hafnia", "design": {"dopant": "Sr", "codopant": "Ga", "share": 25}, "added_cations_1e14_per_cm2": {"Ga": 1.81, "Sr": 5.44}, "method": "Learned potentials made this structure. NEP89 quenched the two films, and PET-MAD relaxed them, and then, with every mass set to 25 u, melted the middle of the stack at 5000 K, held it at 3200 K for 4.5 ps, cooled it to 1400 K in 9 ps and then to 100 K, and relaxed it. r²SCAN at 500 eV (PAW, Γ point, dipole correction) then relaxed it for up to 12 steps, towards 0.12 eV/Å. Atoms tagged 0 stayed where the potentials put them, and those tagged 2 moved as one body. The undoped stacks' and crystalline oxides' values were calculated beforehand in the DFT code, with the same PAW files. A threshold shift is the vacuum step of a blank, which is the same stack with a layer of HfO₂, less this stack's.", "check_against_measurements": "This method missed its check: for six elements, differences between mean shifts were 0.32 V off, where 0.25 was allowed and predicting no change gives 0.44. That supports a large change's direction, and not its size. The other quantities are unchecked. No measured shift was compared for Ga. Measured with Sr alone, in other stacks: the most negative of five caps of unknown dose (Kirsch et al., Applied Physics Letters, 2008), whose shifts were 0.25 to 0.6 V in size (Sivasubramani et al., VLSI Symposium 2007).", "limits": "There is no silicon channel, gate metal or fixed charge, and the layer was put at the interface by hand. The potentials have no explicit long-range electrostatics. PET-MAD's energies favour large dipoles more than r²SCAN's do, so it probably exaggerates differences between layers. The slab's free faces can set its gap. The melt's height is fixed by an assumed volume for each oxide, which the added thickness mostly repeats.", "note": "This is one small glass. Its step scatters from glass to glass by 0.6 to 1.2 V, depending on the layer, so only the mean of many is a prediction. A state's shares are as the DFT code divides it among the atoms, and another division would give other shares.", "zero_of_the_shifts": "The blank only adds HfO₂ to HfO₂, which should shift nothing, yet its vacuum step lies 0.26 ± 0.05 V from that of the stack with no layer, for an unknown cause. So the zero of these shifts is unsure by about that much, and those from the blank were mostly more negative than the measured ones.", "threshold_shift_of_all_cells_V": {"mean": -0.777, "standard_error": 0.074, "cells": 128, "mean_from_the_stack_with_no_layer": -0.512}, "r2SCAN": {"vacuum_step_hafnia_less_silica_eV": -0.625, "slab_gap_eV": 3.926, "highest_filled_state_shares": {"O": 0.93, "Si": 0.0, "Hf": 0.04, "Sr": 0.02, "Ga": 0.0}, "lowest_empty_state_shares": {"O": 0.54, "Si": 0.07, "Hf": 0.31, "Sr": 0.05, "Ga": 0.03}, "threshold_shift_V": -0.172, "largest_force_left_eV_per_angstrom": 0.059, "dopants": {"Ga": {"effective_coordination_number": 3.9, "oxygen_bond_angstrom": 1.836, "share_of_its_oxygens_on_Si": 0.75, "share_of_its_oxygens_on_Hf": 0.25}, "Sr": {"effective_coordination_number": 5.55, "oxygen_bond_angstrom": 2.543, "share_of_its_oxygens_on_Si": 0.55, "share_of_its_oxygens_on_Hf": 0.55}}, "Si_O_Si_bridges": 39, "oxygens_on_one_Si": 18, "O_O_bonds": 0}, "structure_from_the_learned_potentials": {"cell_angstrom": [10.5, 10.5, 29.0], "elements": "O Si O O Si O O O Si O O O Si Si O O Si O O Si Si Si O O O O O O O Si Si O O Si O Si Si O Si O O O O O O O Si O O Si O Si O Si O Si O O O Si O O O Si O O Si Si O O O O O O Hf O O Hf O Hf O Hf O O Hf O O O O O O Hf O O Hf Hf O O Hf O Hf O O O O O O Hf Hf Hf O Hf O Hf Hf O Hf O O O O Hf O O O Hf Hf O O Hf O O O Hf O O Hf O O O Hf O O O O O O Sr Ga O O Sr O Sr Ga O Sr O O Sr Sr", "tags": "11101001111001111000000001101101110011010000100011111010011010010000101122212222121121212211212111112211211111222112112211221221122212111222122111111111111111111", "positions_angstrom": [[2.578, 9.208, 15.663], [2.025, 0.152, 16.027], [5.967, 6.125, 9.27], [5.727, 4.44, 7.424], [9.781, 9.466, 12.277], [9.86, 3.636, 6.025], [4.069, 10.345, 7.763], [7.252, 8.124, 10.539], [3.095, 2.158, 13.846], [6.843, 3.753, 9.732], [7.984, 2.246, 16.614], [3.89, 1.062, 5.421], [5.192, 7.603, 6.209], [5.793, 8.35, 11.228], [0.686, 5.201, 10.306], [3.184, 5.842, 9.338], [1.575, 6.319, 9.444], [2.062, 2.992, 5.774], [9.553, 6.292, 6.183], [6.739, 4.906, 8.582], [4.602, 10.347, 6.218], [10.162, 10.208, 6.651], [0.714, 2.523, 7.961], [4.682, 3.587, 5.337], [3.867, 2.398, 7.679], [6.044, 2.906, 14.929], [2.917, 1.178, 15.151], [0.279, 1.008, 5.853], [8.731, 1.992, 9.286], [8.46, 8.633, 9.538], [3.622, 2.554, 6.06], [1.503, 7.75, 10.081], [5.283, 9.795, 11.696], [7.416, 3.408, 15.656], [6.201, 0.14, 6.386], [4.479, 6.776, 9.053], [1.334, 7.223, 13.35], [0.687, 1.52, 10.355], [4.22, 1.172, 8.705], [3.692, 1.056, 10.205], [7.399, 4.626, 5.449], [4.439, 8.884, 5.511], [8.222, 4.952, 7.896], [5.248, 6.187, 5.414], [5.904, 1.42, 8.881], [1.017, 6.368, 7.89], [5.783, 4.693, 5.832], [9.318, 7.638, 8.518], [0.568, 5.828, 12.88], [10.288, 4.98, 11.659], [10.131, 0.574, 12.491], [0.478, 1.861, 11.952], [6.724, 4.713, 16.42], [8.778, 4.847, 6.349], [0.447, 0.604, 16.03], [7.301, 9.563, 6.888], [8.658, 9.953, 6.11], [10.343, 3.346, 12.07], [2.888, 7.305, 12.871], [10.303, 7.266, 7.274], [6.818, 1.699, 11.231], [10.142, 0.188, 8.205], [4.367, 7.405, 7.579], [7.133, 2.133, 9.682], [7.586, 9.566, 8.491], [0.325, 8.695, 6.62], [10.347, 1.604, 8.972], [0.586, 2.57, 6.345], [8.504, 4.012, 14.623], [6.732, 8.081, 6.486], [9.459, 9.301, 10.663], [4.574, 7.967, 10.167], [8.826, 9.49, 21.649], [5.326, 6.767, 21.848], [1.827, 8.241, 23.234], [8.899, 5.118, 18.028], [3.568, 1.846, 23.658], [0.073, 0.405, 22.128], [5.32, 4.238, 21.651], [0.073, 5.654, 22.135], [1.476, 2.783, 18.3], [5.329, 8.24, 23.238], [0.086, 5.192, 19.961], [1.524, 5.764, 17.74], [7.074, 0.403, 22.135], [3.216, 8.18, 18.434], [7.072, 1.843, 23.663], [8.219, 7.784, 18.695], [0.076, 9.536, 23.601], [1.824, 6.767, 21.846], [9.224, 2.314, 19.007], [8.537, 4.087, 19.624], [1.823, 1.517, 21.842], [1.188, 7.087, 14.949], [8.82, 2.99, 23.239], [1.835, 9.25, 19.386], [6.729, 3.077, 19.223], [7.05, 5.407, 20.107], [7.257, 1.371, 18.317], [3.6, 3.086, 19.891], [1.821, 2.989, 23.235], [7.08, 9.537, 23.611], [7.06, 7.751, 15.802], [9.448, 6.785, 16.44], [3.576, 7.097, 23.658], [4.418, 1.887, 12.964], [3.522, 5.612, 19.988], [5.229, 4.631, 19.316], [0.106, 1.28, 18.018], [2.459, 7.467, 16.657], [0.073, 1.842, 23.659], [3.574, 5.654, 22.133], [8.825, 6.767, 21.847], [3.643, 1.701, 18.528], [1.972, 4.412, 19.458], [8.823, 1.52, 21.846], [10.264, 6.712, 18.338], [0.138, 8.068, 19.928], [3.578, 9.539, 23.609], [0.078, 7.094, 23.662], [0.245, 0.182, 19.745], [8.993, 9.361, 19.572], [5.332, 9.488, 21.653], [5.324, 1.516, 21.849], [7.28, 0.016, 19.936], [8.827, 8.241, 23.236], [7.074, 5.652, 22.136], [5.599, 6.319, 18.233], [0.689, 8.617, 12.686], [3.574, 0.403, 22.132], [7.064, 4.285, 23.612], [1.83, 9.488, 21.648], [2.204, 0.355, 17.7], [5.32, 2.991, 23.237], [3.103, 3.622, 14.542], [0.779, 8.443, 17.591], [7.364, 6.507, 17.208], [8.815, 4.24, 21.654], [7.078, 7.093, 23.663], [1.821, 4.238, 21.652], [4.711, 4.37, 15.596], [0.066, 4.285, 23.608], [3.569, 4.288, 23.609], [3.37, 0.176, 19.946], [1.855, 1.85, 12.803], [8.754, 5.374, 11.764], [8.882, 10.482, 17.85], [7.756, 6.777, 13.66], [5.098, 1.06, 11.527], [5.483, 5.235, 13.835], [5.712, 7.452, 12.56], [0.172, 4.872, 15.426], [3.866, 6.372, 15.553], [7.023, 3.727, 12.602], [4.408, 6.694, 13.695], [5.363, 0.853, 17.991], [9.294, 9.112, 15.759], [8.717, 8.959, 13.328], [4.339, 3.685, 17.538], [2.64, 9.341, 11.135], [5.393, 8.65, 19.332]]}, "structure_after_r2SCAN": {"cell_angstrom": [10.5, 10.5, 29.0], "elements": "O Si O O Si O O O Si O O O Si Si O O Si O O Si Si Si O O O O O O O Si Si O O Si O Si Si O Si O O O O O O O Si O O Si O Si O Si O Si O O O Si O O O Si O O Si Si O O O O O O Hf O O Hf O Hf O Hf O O Hf O O O O O O Hf O O Hf Hf O O Hf O Hf O O O O O O Hf Hf Hf O Hf O Hf Hf O Hf O O O O Hf O O O Hf Hf O O Hf O O O Hf O O Hf O O O Hf O O O O O O Sr Ga O O Sr O Sr Ga O Sr O O Sr Sr", "tags": "11101001111001111000000001101101110011010000100011111010011010010000101122212222121121212211212111112211211111222112112211221221122212111222122111111111111111111", "positions_angstrom": [[2.76, 9.297, 15.348], [2.25, 0.244, 15.765], [5.969, 6.122, 9.27], [5.727, 4.44, 7.424], [9.838, 9.513, 12.191], [9.86, 3.636, 6.025], [4.069, 10.345, 7.763], [7.29, 8.151, 10.527], [3.204, 2.313, 13.69], [6.828, 3.728, 9.703], [8.234, 2.419, 16.338], [3.89, 1.062, 5.421], [5.192, 7.603, 6.209], [5.826, 8.42, 11.184], [0.742, 5.174, 10.247], [3.202, 5.833, 9.331], [1.6, 6.32, 9.425], [2.062, 2.992, 5.774], [9.553, 6.292, 6.183], [6.739, 4.906, 8.582], [4.602, 10.347, 6.218], [10.162, 10.208, 6.651], [0.714, 2.523, 7.961], [4.682, 3.587, 5.337], [3.867, 2.398, 7.679], [6.202, 3.008, 14.745], [3.197, 1.288, 14.964], [0.279, 1.008, 5.853], [8.746, 2.017, 9.233], [8.486, 8.652, 9.521], [3.622, 2.554, 6.06], [1.527, 7.756, 10.045], [5.277, 9.862, 11.612], [7.586, 3.564, 15.415], [6.201, 0.14, 6.386], [4.479, 6.776, 9.053], [1.398, 7.237, 13.188], [0.711, 1.524, 10.328], [4.22, 1.172, 8.705], [3.688, 1.09, 10.194], [7.399, 4.626, 5.449], [4.439, 8.884, 5.511], [8.222, 4.952, 7.896], [5.248, 6.187, 5.414], [5.907, 1.412, 8.86], [1.017, 6.368, 7.89], [5.783, 4.693, 5.832], [9.318, 7.638, 8.518], [0.525, 5.898, 12.765], [10.292, 4.993, 11.561], [10.2, 0.608, 12.458], [0.533, 1.902, 11.916], [6.885, 4.871, 16.164], [8.778, 4.847, 6.349], [0.686, 0.728, 15.73], [7.301, 9.563, 6.888], [8.658, 9.953, 6.11], [10.377, 3.377, 12.014], [2.927, 7.277, 12.639], [10.303, 7.266, 7.274], [6.909, 1.658, 11.179], [10.142, 0.188, 8.205], [4.367, 7.405, 7.579], [7.156, 2.115, 9.638], [7.586, 9.566, 8.491], [0.325, 8.695, 6.62], [10.347, 1.604, 8.972], [0.586, 2.57, 6.345], [8.618, 4.203, 14.353], [6.732, 8.081, 6.486], [9.509, 9.364, 10.585], [4.606, 7.986, 10.141], [9.094, 9.635, 21.339], [5.594, 6.912, 21.538], [2.095, 8.386, 22.924], [9.168, 5.214, 17.698], [3.836, 1.99, 23.348], [0.341, 0.55, 21.818], [5.587, 4.382, 21.342], [0.341, 5.798, 21.825], [1.739, 2.905, 17.982], [5.596, 8.385, 22.929], [0.327, 5.33, 19.659], [1.744, 5.898, 17.462], [7.342, 0.548, 21.825], [3.435, 8.309, 18.166], [7.34, 1.988, 23.353], [8.482, 7.916, 18.448], [0.344, 9.681, 23.291], [2.092, 6.911, 21.536], [9.485, 2.45, 18.706], [8.811, 4.217, 19.323], [2.091, 1.662, 21.532], [1.388, 7.084, 14.781], [9.088, 3.134, 22.929], [2.076, 9.393, 19.113], [6.99, 3.224, 18.918], [7.337, 5.549, 19.785], [7.49, 1.518, 18.026], [3.836, 3.194, 19.62], [2.089, 3.134, 22.925], [7.347, 9.681, 23.301], [7.206, 7.907, 15.658], [9.632, 6.942, 16.178], [3.844, 7.242, 23.348], [4.508, 2.165, 12.753], [3.761, 5.732, 19.688], [5.488, 4.767, 19.055], [0.346, 1.414, 17.717], [2.663, 7.578, 16.418], [0.341, 1.987, 23.349], [3.842, 5.799, 21.823], [9.093, 6.912, 21.537], [3.865, 1.834, 18.235], [2.229, 4.539, 19.159], [9.091, 1.665, 21.536], [10.484, 6.861, 18.073], [0.386, 8.21, 19.654], [3.846, 9.684, 23.3], [0.345, 7.239, 23.352], [0.493, 0.329, 19.449], [9.252, 9.513, 19.286], [5.599, 9.632, 21.343], [5.592, 1.661, 21.539], [7.537, 0.175, 19.635], [9.095, 8.385, 22.926], [7.341, 5.797, 21.826], [5.799, 6.479, 18.01], [0.739, 8.661, 12.604], [3.841, 0.548, 21.822], [7.332, 4.43, 23.303], [2.098, 9.633, 21.338], [2.429, 0.442, 17.428], [5.588, 3.136, 22.928], [3.158, 3.762, 14.408], [0.99, 8.579, 17.313], [7.568, 6.636, 17.01], [9.083, 4.384, 21.345], [7.346, 7.238, 23.354], [2.089, 4.383, 21.342], [4.86, 4.468, 15.374], [0.334, 4.43, 23.299], [3.837, 4.433, 23.3], [3.642, 0.302, 19.642], [1.927, 1.917, 12.73], [8.762, 5.392, 11.549], [9.118, 10.631, 17.558], [7.852, 6.797, 13.542], [5.152, 1.124, 11.457], [5.527, 5.256, 13.554], [5.779, 7.585, 12.543], [0.298, 4.918, 15.313], [4.075, 6.476, 15.354], [7.046, 3.775, 12.41], [4.456, 6.727, 13.499], [5.606, 1.005, 17.682], [9.431, 9.251, 15.534], [8.742, 9.0, 13.19], [4.542, 3.824, 17.305], [2.678, 9.377, 11.07], [5.617, 8.89, 18.982]]}, "run_times": ["melt and quench of 2 cells with the learned potential PET-MAD, 64 runs (161 atoms): 2,079 to 7,228 s each on 4 vCPUs (AMD EPYC, Intel Xeon).", "r²SCAN relaxation, 128 runs (161 atoms): 100 to 903 s each on 16 vCPUs (AMD EPYC, Intel Xeon).", "HSE06 single point, 4 runs (161 atoms): 386 to 603 s each on 16 vCPUs (AMD EPYC)."]}